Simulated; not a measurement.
{"formula": "HoPd2Ge", "space_group": "Pnma", "property": "electric field gradients and quadrupole couplings", "method": {"name": "r²SCAN", "program": "our DFT code", "known_error": "In our tests on 74 crystals, 83 quadrupole couplings of various elements lay typically 10% from the measured ones, and within 25% four times in five, though small ones can be far off."}, "notes": ["The gradients are for atoms at rest. Vzz is the tensor's principal value of largest size. A coupling is the size of eQVzz/h, for the isotope's tabulated quadrupole moment Q (Stone, IAEA, INDC(NDS)-0833, 2021).", "The gradient at Pd is what is left of large parts that cancel. In our repeats of gradients over 0.3 × 10²¹ V/m² that passed our other checks, our DFT code's and VASP's sizes differed by over a quarter at 3 of 36 sites of Pd and 12 of 55 of Pt.", "In our tests on five metals of lanthanides with 4f in the core, each relaxed in both codes, our DFT code's and VASP's gradients at atoms other than the lanthanide and Pt differed by up to a quarter, and small ones and their asymmetries by more.", "Any hyperfine field from the 4f moments of Ho is left out.", "The remaining notes are on the crystal's structure and ground state.", "Ho is calculated as trivalent, with its 4f electrons held in the core, so their moment and levels are left out. Its PAW file is pslibrary's, regenerated with an added f projector that was set by agreement with VASP."], "caution": "Some of these results are doubtful; see the notes after them.", "structure": {"cell": {"a": 7.316, "b": 7.07, "c": 5.557}, "sites": [["Ho", "4c", 0.028, 0.25, 0.1466], ["Pd", "8d", 0.1828, 0.0513, 0.5859], ["Ge", "4c", 0.3797, 0.25, 0.8553]], "relaxed_in": "r²SCAN", "starting_structure": "a calculated one from the Materials Project"}, "values": {"sites": {"Ho": {"Vzz_1e21_V_per_m2": null}, "Pd": {"Vzz_1e21_V_per_m2": -5.52, "asymmetry": 0.52, "isotope": "105Pd", "quadrupole_coupling_size_MHz": 88.0, "highest_NQR_line_MHz": 25.2}, "Ge": {"Vzz_1e21_V_per_m2": 5.29, "asymmetry": 0.65, "Vzz_axis": "at 62° to its shortest bond (to Pd)", "isotope": "73Ge", "quadrupole_coupling_size_MHz": 25.1, "highest_NQR_line_MHz": 4.04}}}, "ground_state": {"method": "r²SCAN", "program": "our DFT code", "energy_above_hull_meV_per_atom": 0, "magnetic_order_without_4f_moments": "none"}, "notes_on_the_results": {"notes": ["In 10²¹ V/m², Vzz comes out as −8.4 (asymmetry 0.78) at Ho. That isn't given as a value, since the 4f electrons are frozen as a round shell, which leaves out their own gradient.", "By Löwdin's projections, Ge's p orbital along the axis of Vzz holds 0.99 electrons, and the two across it 1.07 each on average. These counts move charge from anions to cations, so they compare only between sites with like neighbours, and to about 0.03 electron. In our tests an imbalance of under 0.2 electron followed the gradient poorly.", "At Pd, a coarser mesh of k-points may change the gradient by up to a quarter, or by 0.04 × 10²¹ V/m² where it is small."]}, "run_times": {"this_property": ["Our DFT code, r²SCAN single point with electric field gradients, 2 runs (16 atoms): 16 s (300 k-points) and 30 s (672 k-points) on 16 vCPUs (AMD EPYC).", "Our DFT code, r²SCAN single point (16 atoms, 300 k-points): 23 s on 16 vCPUs (AMD EPYC).", "Together these used 18 vCPU-minutes."]}}